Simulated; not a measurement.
{"formula": "Y6C2OSe3", "space_group": "C2/m", "property": "Bader charges", "method": {"name": "r²SCAN, with Bader's analysis of the density", "program": "our DFT code", "known_error": "In our tests on over 100 crystals, our DFT code's and VASP's mean charges of an element differed by 0.01 e in the median, and by about 0.3 e at most, in perchlorates, where our DFT code's match a calculation with all the electrons."}, "notes": ["A Bader charge is not an oxidation state: in a salt it's usually smaller, and in an alloy it also counts how the atoms share the space.", "Our own script averages the atoms' charges, and gives any maximum of the density on a bond between two like atoms of a non-metal or metalloid to those atoms.", "Electrons between the atoms, as in an electride, count as an atom's unless the density has a maximum there."], "values": {"mean_charges_e": {"Y": 1.79, "C": -2.37, "O": -1.57, "Se": -1.47}, "mean_basin_volumes_Å3": {"Y": 14.9, "C": 21.1, "O": 16.3, "Se": 29.2}}, "structure": {"cell": {"a": 16.893, "b": 3.737, "c": 7.792, "beta": 106.75}, "sites": [["Y", "4i", 0.1601, 0, 0.1132], ["Y", "4i", 0.1765, 0, 0.5563], ["Y", "4i", 0.4861, 0, 0.7692], ["C", "4i", 0.3368, 0, 0.6739], ["O", "2a", 0, 0, 0], ["Se", "2c", 0, 0, 0.5], ["Se", "4i", 0.3358, 0, 0.1668]], "relaxed_in": "r²SCAN", "starting_structure": "a calculated one from the Alexandria database"}, "ground_state": {"method": "r²SCAN", "program": "our DFT code", "energy_above_hull_meV_per_atom": 54, "magnetic_order": "none"}, "run_times": {"this_property": ["Our DFT code, r²SCAN single point with Bader charges (12 atoms, 405 k-points): 18 s on 16 vCPUs (AMD EPYC)."]}}